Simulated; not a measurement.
{"material": "amorphous Ga₀.₅Zr₀.₅O₁.₅N₀.₁₇ on GaN", "family": "amorphous insulators on GaN and silicon carbide", "design": {"channel": "GaN", "host": "Zr", "guest": "Ga", "share": 0.5, "nitrogen": 0.1}, "what": "one periodic stack of amorphous Ga₀.₅Zr₀.₅O₁.₅N₀.₁₇ and GaN(0001), with two interfaces", "formula": "Ga142Zr22H18N128O74", "method": "Quenched from the melt with the learned potential PET-MAD, and partly relaxed in r²SCAN with the channel's inner planes held. The barriers use this stack's line-up, HSE06 edges for the channel, and dielectric-dependent PBE0 edges for the vibrating glass. The channel is two mirrored halves, whose backs are capped with hydrogen and face each other across a gap.", "check_against_measurements": {"summary": "Barriers for holes were compared with 18 photoemission values from three groups, mostly of simple oxides on GaN. A change of insulator within one group's values was 0.63 eV off, against 1.03 eV for predicting no change, but among the metal oxides alone it was hardly better than predicting no change. Barriers for electrons failed the same check (1.6 eV off, no better than no change), and oxynitrides, the interface's own dipole and the other properties are unchecked.", "properties": {"barrier for holes": {"bar": "missed, with an error in a change of 0.63 eV, where 0.5 was allowed and predicting no change gives 1.03", "least_change_taken_as_resolved": "0.65 eV"}}, "failed": {"barrier for electrons": "an error in a change of 1.63 eV, against a bar of 0.50 and 1.60 for predicting no change"}}, "known_limit": "Against 12 measured cases on GaN and SiC, ten of this method's conduction edges were within about 0.8 eV, as often high as low. MgO's was about 3 eV too low, and that of an oxide of Al and Ti 1.5 eV too high. So a change in the barrier for electrons between insulators was no better than predicting none.", "caveats": ["By our own rule, a cell is partly crystallised if its cations' strongest Bragg peak is over half a perfect crystal's. Glassy ones have 0.15 to 0.4 of it, and some lie between.", "The hybrid's gaps of these glasses can miss those of real films by about 2 eV either way. Silica's is 9.9 eV against a measured 8.9 (Afanas'ev and Stesmans, 2000), and MgO's barriers on GaN are 2.3 eV for holes and 0.1 for electrons, against a measured 1.2 and 2.8 (Supardan and colleagues, 2019)."], "against_photoemission": "This very pair wasn't compared. In the check's Ga₂O₃ on GaN, the insulator's conduction edge over the channel's valence edge is 0.38 eV below one group's measured value, and the barrier for holes is within 0.1 eV of one group's measured value. In the check's ZrO₂ on GaN, the insulator's conduction edge over the channel's valence edge is 0.32 eV below one group's measured value, and the barrier for holes is 0.75 eV above one group's measured value. Nitrogen moves the valence edge, and this design may miss by another amount.", "quench_ps": 14.1, "partly_crystallised": false, "strongest_bragg_peak_of_the_cations": 0.222, "barriers_ev": {"electrons": 0.863, "holes": 1.118}, "r2scan_gap_at_one_k_point_ev": 2.357, "largest_force_left_ev_angstrom": 0.066, "structure_from_learned_potential": {"lattice_angstrom": [[9.567, 5.524, 0.0], [-9.567, 5.524, 0.0], [0.0, 0.0, 46.655]], "sites_fractional": [["Ga", 0.0047, 0.5076, 0.6016], ["Ga", 0.1742, 0.8417, 0.602], ["Ga", 0.0071, 0.0075, 0.5995], ["Ga", 0.1742, 0.3409, 0.6004], ["Ga", 0.3381, 0.6756, 0.6049], ["Ga", 0.3385, 0.1739, 0.6012], ["Ga", 0.5054, 0.5075, 0.6012], ["Ga", 0.6704, 0.8389, 0.6016], ["Ga", 0.5063, 0.0081, 0.6018], ["Ga", 0.6725, 0.3433, 0.5999], ["Ga", 0.8432, 0.675, 0.5992], ["Ga", 0.8447, 0.1742, 0.5995], ["N", 0.174, 0.6753, 0.5883], ["N", 0.341, 0.007, 0.5878], ["N", 0.1728, 0.1739, 0.5868], ["N", 0.3392, 0.5097, 0.5883], ["N", 0.5041, 0.8399, 0.5887], ["N", 0.504, 0.3411, 0.5874], ["N", 0.6725, 0.6734, 0.5876], ["N", 0.8371, 0.0032, 0.5875], ["N", 0.674, 0.1724, 0.5879], ["N", 0.839, 0.5074, 0.5865], ["N", 0.0092, 0.8422, 0.5868], ["N", 0.0079, 0.3415, 0.587], ["Ga", 0.1682, 0.668, 0.5465], ["Ga", 0.3341, 0.0005, 0.546], ["Ga", 0.1679, 0.1678, 0.5454], ["Ga", 0.3342, 0.5021, 0.5463], ["Ga", 0.4996, 0.8335, 0.5465], ["Ga", 0.5002, 0.3344, 0.5457], ["Ga", 0.6671, 0.6673, 0.5457], ["Ga", 0.8333, 0.9998, 0.5455], ["Ga", 0.6671, 0.1667, 0.5458], ["Ga", 0.8345, 0.5009, 0.5453], ["Ga", 0.0018, 0.8344, 0.5453], ["Ga", 0.0014, 0.335, 0.5455], ["N", 0.0, 0.5, 0.532], ["N", 0.1667, 0.8333, 0.532], ["N", 0.0, 0.0, 0.532], ["N", 0.1667, 0.3333, 0.532], ["N", 0.3333, 0.6667, 0.532], ["N", 0.3333, 0.1667, 0.532], ["N", 0.5, 0.5, 0.532], ["N", 0.6667, 0.8333, 0.532], ["N", 0.5, 0.0, 0.532], ["N", 0.6667, 0.3333, 0.532], ["N", 0.8333, 0.6667, 0.532], ["N", 0.8333, 0.1667, 0.532], ["Ga", 0.0, 0.5, 0.49], ["Ga", 0.1667, 0.8333, 0.49], ["Ga", 0.0, 0.0, 0.49], ["Ga", 0.1667, 0.3333, 0.49], ["Ga", 0.3333, 0.6667, 0.49], ["Ga", 0.3333, 0.1667, 0.49], ["Ga", 0.5, 0.5, 0.49], ["Ga", 0.6667, 0.8333, 0.49], ["Ga", 0.5, 0.0, 0.49], ["Ga", 0.6667, 0.3333, 0.49], ["Ga", 0.8333, 0.6667, 0.49], ["Ga", 0.8333, 0.1667, 0.49], ["N", 0.1667, 0.6667, 0.4763], ["N", 0.3333, 1.0, 0.4763], ["N", 0.1667, 0.1667, 0.4763], ["N", 0.3333, 0.5, 0.4763], ["N", 0.5, 0.8333, 0.4763], ["N", 0.5, 0.3333, 0.4763], ["N", 0.6667, 0.6667, 0.4763], ["N", 0.8333, 1.0, 0.4763], ["N", 0.6667, 0.1667, 0.4763], ["N", 0.8333, 0.5, 0.4763], ["N", 0.0, 0.8333, 0.4763], ["N", 1.0, 0.3333, 0.4763], ["Ga", 0.1667, 0.6667, 0.4344], ["Ga", 0.3333, 1.0, 0.4344], ["Ga", 0.1667, 0.1667, 0.4344], ["Ga", 0.3333, 0.5, 0.4344], ["Ga", 0.5, 0.8333, 0.4344], ["Ga", 0.5, 0.3333, 0.4344], ["Ga", 0.6667, 0.6667, 0.4344], ["Ga", 0.8333, 1.0, 0.4344], ["Ga", 0.6667, 0.1667, 0.4344], ["Ga", 0.8333, 0.5, 0.4344], ["Ga", 0.0, 0.8333, 0.4344], ["Ga", 1.0, 0.3333, 0.4344], ["N", 0.0, 0.5, 0.4207], ["N", 0.1667, 0.8333, 0.4207], ["N", 0.0, 0.0, 0.4207], ["N", 0.1667, 0.3333, 0.4207], ["N", 0.3333, 0.6667, 0.4207], ["N", 0.3333, 0.1667, 0.4207], ["N", 0.5, 0.5, 0.4207], ["N", 0.6667, 0.8333, 0.4207], ["N", 0.5, 0.0, 0.4207], ["N", 0.6667, 0.3333, 0.4207], ["N", 0.8333, 0.6667, 0.4207], ["N", 0.8333, 0.1667, 0.4207], ["Ga", 0.0, 0.5, 0.3787], ["Ga", 0.1667, 0.8333, 0.3787], ["Ga", 0.0, 0.0, 0.3787], ["Ga", 0.1667, 0.3333, 0.3787], ["Ga", 0.3333, 0.6667, 0.3787], ["Ga", 0.3333, 0.1667, 0.3787], ["Ga", 0.5, 0.5, 0.3787], ["Ga", 0.6667, 0.8333, 0.3787], ["Ga", 0.5, 0.0, 0.3787], ["Ga", 0.6667, 0.3333, 0.3787], ["Ga", 0.8333, 0.6667, 0.3787], ["Ga", 0.8333, 0.1667, 0.3787], ["N", 0.1667, 0.6667, 0.365], ["N", 0.3333, 1.0, 0.365], ["N", 0.1667, 0.1667, 0.365], ["N", 0.3333, 0.5, 0.365], ["N", 0.5, 0.8333, 0.365], ["N", 0.5, 0.3333, 0.365], ["N", 0.6667, 0.6667, 0.365], ["N", 0.8333, 1.0, 0.365], ["N", 0.6667, 0.1667, 0.365], ["N", 0.8333, 0.5, 0.365], ["N", 0.0, 0.8333, 0.365], ["N", 1.0, 0.3333, 0.365], ["H", 0.3333, 1.0, 0.3431], ["H", 0.1667, 0.1667, 0.3431], ["H", 0.3333, 0.5, 0.3431], ["H", 0.5, 0.8333, 0.3431], ["H", 0.6667, 0.6667, 0.3431], ["H", 0.6667, 0.1667, 0.3431], ["H", 0.8333, 0.5, 0.3431], ["H", 0.0, 0.8333, 0.3431], ["H", 1.0, 0.3333, 0.3431], ["Ga", 0.9982, 0.5013, 0.0007], ["Ga", 0.1609, 0.8357, 0.0016], ["Ga", 0.9932, 0.998, 0.9999], ["Ga", 0.1635, 0.3314, 0.0009], ["Ga", 0.3272, 0.6683, 0.0018], ["Ga", 0.334, 0.173, 0.9969], ["Ga", 0.4946, 0.5052, 0.9999], ["Ga", 0.6596, 0.8334, 0.0001], ["Ga", 0.4951, 0.0013, 0.9996], ["Ga", 0.665, 0.3336, 0.0013], ["Ga", 0.8237, 0.6617, 0.9998], ["Ga", 0.8271, 0.1648, 0.9998], ["N", 0.1622, 0.6691, 0.0145], ["N", 0.3286, 0.004, 0.0127], ["N", 0.1638, 0.1628, 0.0128], ["N", 0.3285, 0.5012, 0.0141], ["N", 0.4946, 0.8351, 0.0142], ["N", 0.4983, 0.3388, 0.0133], ["N", 0.661, 0.668, 0.014], ["N", 0.828, 0.9988, 0.0137], ["N", 0.6627, 0.1665, 0.0145], ["N", 0.8317, 0.5, 0.014], ["N", 0.9922, 0.8315, 0.0139], ["N", 0.9951, 0.3324, 0.014], ["Ga", 0.166, 0.6668, 0.0561], ["Ga", 0.3333, 0.0015, 0.055], ["Ga", 0.1668, 0.1656, 0.055], ["Ga", 0.3331, 0.5, 0.0559], ["Ga", 0.4998, 0.8341, 0.0557], ["Ga", 0.4995, 0.3339, 0.0552], ["Ga", 0.6661, 0.6669, 0.0556], ["Ga", 0.8329, 1.0, 0.0555], ["Ga", 0.6665, 0.1666, 0.0558], ["Ga", 0.8334, 0.5001, 0.0557], ["Ga", 0.9987, 0.8331, 0.0556], ["Ga", 0.9991, 0.333, 0.0555], ["N", 0.0, 0.5, 0.0694], ["N", 0.1667, 0.8333, 0.0694], ["N", 0.0, 0.0, 0.0694], ["N", 0.1667, 0.3333, 0.0694], ["N", 0.3333, 0.6667, 0.0694], ["N", 0.3333, 0.1667, 0.0694], ["N", 0.5, 0.5, 0.0694], ["N", 0.6667, 0.8333, 0.0694], ["N", 0.5, 0.0, 0.0694], ["N", 0.6667, 0.3333, 0.0694], ["N", 0.8333, 0.6667, 0.0694], ["N", 0.8333, 0.1667, 0.0694], ["Ga", 0.0, 0.5, 0.1113], ["Ga", 0.1667, 0.8333, 0.1113], ["Ga", 0.0, 0.0, 0.1113], ["Ga", 0.1667, 0.3333, 0.1113], ["Ga", 0.3333, 0.6667, 0.1113], ["Ga", 0.3333, 0.1667, 0.1113], ["Ga", 0.5, 0.5, 0.1113], ["Ga", 0.6667, 0.8333, 0.1113], ["Ga", 0.5, 0.0, 0.1113], ["Ga", 0.6667, 0.3333, 0.1113], ["Ga", 0.8333, 0.6667, 0.1113], ["Ga", 0.8333, 0.1667, 0.1113], ["N", 0.1667, 0.6667, 0.1251], ["N", 0.3333, 1.0, 0.1251], ["N", 0.1667, 0.1667, 0.1251], ["N", 0.3333, 0.5, 0.1251], ["N", 0.5, 0.8333, 0.1251], ["N", 0.5, 0.3333, 0.1251], ["N", 0.6667, 0.6667, 0.1251], ["N", 0.8333, 1.0, 0.1251], ["N", 0.6667, 0.1667, 0.1251], ["N", 0.8333, 0.5, 0.1251], ["N", 0.0, 0.8333, 0.1251], ["N", 1.0, 0.3333, 0.1251], ["Ga", 0.1667, 0.6667, 0.167], ["Ga", 0.3333, 1.0, 0.167], ["Ga", 0.1667, 0.1667, 0.167], ["Ga", 0.3333, 0.5, 0.167], ["Ga", 0.5, 0.8333, 0.167], ["Ga", 0.5, 0.3333, 0.167], ["Ga", 0.6667, 0.6667, 0.167], ["Ga", 0.8333, 1.0, 0.167], ["Ga", 0.6667, 0.1667, 0.167], ["Ga", 0.8333, 0.5, 0.167], ["Ga", 0.0, 0.8333, 0.167], ["Ga", 1.0, 0.3333, 0.167], ["N", 0.0, 0.5, 0.1807], ["N", 0.1667, 0.8333, 0.1807], ["N", 0.0, 0.0, 0.1807], ["N", 0.1667, 0.3333, 0.1807], ["N", 0.3333, 0.6667, 0.1807], ["N", 0.3333, 0.1667, 0.1807], ["N", 0.5, 0.5, 0.1807], ["N", 0.6667, 0.8333, 0.1807], ["N", 0.5, 0.0, 0.1807], ["N", 0.6667, 0.3333, 0.1807], ["N", 0.8333, 0.6667, 0.1807], ["N", 0.8333, 0.1667, 0.1807], ["Ga", 0.0, 0.5, 0.2227], ["Ga", 0.1667, 0.8333, 0.2227], ["Ga", 0.0, 0.0, 0.2227], ["Ga", 0.1667, 0.3333, 0.2227], ["Ga", 0.3333, 0.6667, 0.2227], ["Ga", 0.3333, 0.1667, 0.2227], ["Ga", 0.5, 0.5, 0.2227], ["Ga", 0.6667, 0.8333, 0.2227], ["Ga", 0.5, 0.0, 0.2227], ["Ga", 0.6667, 0.3333, 0.2227], ["Ga", 0.8333, 0.6667, 0.2227], ["Ga", 0.8333, 0.1667, 0.2227], ["N", 0.1667, 0.6667, 0.2364], ["N", 0.3333, 1.0, 0.2364], ["N", 0.1667, 0.1667, 0.2364], ["N", 0.3333, 0.5, 0.2364], ["N", 0.5, 0.8333, 0.2364], ["N", 0.5, 0.3333, 0.2364], ["N", 0.6667, 0.6667, 0.2364], ["N", 0.8333, 1.0, 0.2364], ["N", 0.6667, 0.1667, 0.2364], ["N", 0.8333, 0.5, 0.2364], ["N", 0.0, 0.8333, 0.2364], ["N", 1.0, 0.3333, 0.2364], ["H", 0.3333, 1.0, 0.2583], ["H", 0.1667, 0.1667, 0.2583], ["H", 0.3333, 0.5, 0.2583], ["H", 0.5, 0.8333, 0.2583], ["H", 0.6667, 0.6667, 0.2583], ["H", 0.6667, 0.1667, 0.2583], ["H", 0.8333, 0.5, 0.2583], ["H", 0.0, 0.8333, 0.2583], ["H", 1.0, 0.3333, 0.2583], ["O", 0.9974, 0.5124, 0.6398], ["O", 0.0646, 0.6801, 0.6922], ["O", 0.4318, 0.5427, 0.8503], ["O", 0.0094, 0.8024, 0.7358], ["O", 0.8207, 0.278, 0.8563], ["Ga", 0.0312, 0.877, 0.6575], ["O", 0.392, 0.4557, 0.6944], ["O", 0.8278, 0.3115, 0.6948], ["O", 0.1337, 0.8145, 0.9615], ["O", 0.563, 0.8416, 0.8499], ["O", 0.055, 0.3754, 0.7425], ["Ga", 0.9747, 0.8621, 0.827], ["N", 0.3382, 0.6763, 0.6465], ["O", 0.5031, 0.0267, 0.9612], ["Ga", 0.0105, 0.69, 0.8867], ["O", 0.1857, 0.9911, 0.6924], ["Zr", 0.5298, 0.8541, 0.6723], ["Ga", 0.2918, 0.5256, 0.8257], ["Zr", 0.0101, 0.3314, 0.9408], ["O", 0.9434, 0.7906, 0.9079], ["Ga", 0.0256, 0.1789, 0.6572], ["O", 0.6391, 0.9844, 0.8002], ["O", 0.2483, 0.3498, 0.807], ["O", 0.5752, 0.5066, 0.9024], ["O", 0.2428, 0.2303, 0.7288], ["O", 0.1253, 0.533, 0.7868], ["O", 0.2872, 0.9812, 0.7477], ["O", 0.8882, 0.2217, 0.8013], ["Ga", 0.3043, 0.6164, 0.7692], ["Zr", 0.075, 0.0332, 0.724], ["O", 0.8206, 0.5418, 0.8845], ["O", 0.1867, 0.3335, 0.6406], ["Zr", 0.2304, 0.9767, 0.7875], ["Ga", 0.1896, 0.2048, 0.8346], ["O", 0.4935, 0.5278, 0.9591], ["O", 0.6756, 0.2738, 0.7888], ["Zr", 0.0828, 0.643, 0.8172], ["O", 0.604, 0.5231, 0.8127], ["O", 0.1763, 0.4909, 0.6842], ["Ga", 0.5762, 0.8416, 0.889], ["O", 0.8697, 0.1809, 0.6398], ["O", 0.5126, 0.5323, 0.6413], ["O", 0.5237, 0.0228, 0.6435], ["Zr", 0.8155, 0.9871, 0.9346], ["Zr", 0.6499, 0.1563, 0.9362], ["O", 0.715, 0.8163, 0.9066], ["O", 0.5524, 0.2121, 0.6905], ["O", 0.3239, 0.6792, 0.9615], ["O", 0.0285, 0.8007, 0.7923], ["Zr", 0.3748, 0.0679, 0.67], ["Zr", 0.9847, 0.2793, 0.8775], ["Ga", 0.1438, 0.6154, 0.6623], ["Ga", 0.4766, 0.6776, 0.9439], ["Ga", 0.7416, 0.3503, 0.8839], ["O", 0.0171, 0.7431, 0.8482], ["Zr", 0.6927, 0.6765, 0.6627], ["O", 0.1518, 0.3211, 0.9625], ["O", 0.7187, 0.6446, 0.7577], ["O", 0.2712, 0.8277, 0.8074], ["Ga", 0.7524, 0.6747, 0.8967], ["O", 0.6371, 0.8297, 0.9603], ["N", 0.1638, 0.5534, 0.8482], ["Ga", 0.8869, 0.8025, 0.7675], ["O", 0.3698, 0.2248, 0.9586], ["O", 0.6649, 0.3353, 0.9614], ["O", 0.708, 0.6813, 0.8577], ["Ga", 0.7029, 0.3703, 0.7089], ["N", 0.8221, 0.156, 0.959], ["O", 0.1773, 0.8628, 0.6419], ["O", 0.0195, 0.0235, 0.6395], ["Ga", 0.4302, 0.1698, 0.8367], ["Ga", 0.3337, 0.5025, 0.6587], ["Ga", 0.1706, 0.6829, 0.9441], ["O", 0.3827, 0.184, 0.7982], ["O", 0.3536, 0.2604, 0.856], ["Zr", 0.9165, 0.3719, 0.7696], ["O", 0.1389, 0.4199, 0.9034], ["Zr", 0.6904, 0.465, 0.7806], ["N", 0.1609, 0.6986, 0.905], ["O", 0.8829, 0.9525, 0.7474], ["O", 0.0297, 0.5101, 0.9608], ["Zr", 0.5304, 0.3726, 0.9393], ["O", 0.6135, 0.3128, 0.8472], ["N", 0.7091, 0.5442, 0.6991], ["O", 0.8158, 0.6533, 0.9607], ["O", 0.6837, 0.3388, 0.6384], ["O", 0.3499, 0.1691, 0.6399], ["N", 0.0143, 0.1667, 0.6981], ["Zr", 0.185, 0.3751, 0.7147], ["O", 0.8056, 0.1544, 0.7488], ["Zr", 0.5454, 0.5511, 0.724], ["O", 0.889, 0.5161, 0.7985], ["Zr", 0.8223, 0.0379, 0.7809], ["O", 0.6486, 0.0069, 0.9097], ["Ga", 0.9026, 0.681, 0.7059], ["O", 0.8498, 0.3145, 0.9103], ["O", 0.5174, 0.3843, 0.7521], ["Zr", 0.5479, 0.461, 0.859], ["Zr", 0.7164, 0.2096, 0.6596], ["O", 0.689, 0.0311, 0.6884], ["O", 0.8995, 0.8309, 0.6865], ["O", 0.0326, 0.1803, 0.8501], ["O", 0.6583, 0.8287, 0.6421], ["Ga", 0.2359, 0.6014, 0.8869], ["Ga", 0.4536, 0.8621, 0.8183], ["O", 0.859, 0.7141, 0.6382], ["Zr", 0.3162, 0.2904, 0.7699], ["O", 0.5854, 0.7242, 0.6955], ["Ga", 0.9709, 0.804, 0.9472], ["O", 0.1342, 0.0864, 0.7708], ["O", 0.1521, 0.0228, 0.8283], ["O", 0.4871, 0.0402, 0.8347], ["O", 0.5803, 0.2616, 0.9082], ["O", 0.9575, 0.1475, 0.9105], ["O", 0.9589, 0.9598, 0.9598], ["O", 0.7992, 0.4317, 0.7442], ["N", 0.4265, 0.6845, 0.8015], ["O", 0.2873, 0.7128, 0.7403], ["Ga", 0.8435, 0.1572, 0.7106], ["O", 0.4228, 0.6885, 0.9057], ["Zr", 0.696, 0.1825, 0.822], ["Zr", 0.2228, 0.8211, 0.7201], ["Zr", 0.6236, 0.7211, 0.823], ["O", 0.3751, 0.8886, 0.6901], ["O", 0.3465, 0.4876, 0.7506], ["N", 0.8264, 0.8621, 0.8057]]}, "structure_after_r2scan": {"lattice_angstrom": [[9.567, 5.524, 0.0], [-9.567, 5.524, 0.0], [0.0, 0.0, 46.655]], "sites_fractional": [["Ga", 0.0032, 0.5032, 0.6016], ["Ga", 0.1727, 0.8374, 0.6021], ["Ga", 0.0052, 0.0029, 0.5995], ["Ga", 0.1718, 0.3347, 0.6004], ["Ga", 0.3356, 0.6689, 0.6053], ["Ga", 0.3373, 0.1688, 0.6019], ["Ga", 0.5032, 0.5018, 0.6012], ["Ga", 0.6686, 0.8333, 0.6022], ["Ga", 0.5042, 0.0021, 0.602], ["Ga", 0.6712, 0.3377, 0.6002], ["Ga", 0.8397, 0.6693, 0.5991], ["Ga", 0.8427, 0.1699, 0.5997], ["N", 0.173, 0.6714, 0.5884], ["N", 0.3394, 0.0026, 0.5879], ["N", 0.1718, 0.1687, 0.5869], ["N", 0.3373, 0.5042, 0.5884], ["N", 0.5022, 0.8342, 0.589], ["N", 0.5026, 0.3359, 0.5877], ["N", 0.6699, 0.6686, 0.5876], ["N", 0.835, 0.9986, 0.5876], ["N", 0.672, 0.1671, 0.5879], ["N", 0.8372, 0.5028, 0.5866], ["N", 0.0069, 0.8372, 0.587], ["N", 0.0064, 0.337, 0.5871], ["Ga", 0.1682, 0.6677, 0.5466], ["Ga", 0.334, 0.0001, 0.5461], ["Ga", 0.1679, 0.1673, 0.5454], ["Ga", 0.3339, 0.5014, 0.5463], ["Ga", 0.4994, 0.8329, 0.5467], ["Ga", 0.4999, 0.3337, 0.5459], ["Ga", 0.6667, 0.6669, 0.5457], ["Ga", 0.8329, 0.9992, 0.5456], ["Ga", 0.6668, 0.1661, 0.5458], ["Ga", 0.8341, 0.5003, 0.5453], ["Ga", 0.0016, 0.8339, 0.5454], ["Ga", 0.0012, 0.3344, 0.5455], ["N", 0.0, 0.5, 0.532], ["N", 0.1667, 0.8333, 0.532], ["N", 0.0, 0.0, 0.532], ["N", 0.1667, 0.3333, 0.532], ["N", 0.3333, 0.6667, 0.532], ["N", 0.3333, 0.1667, 0.532], ["N", 0.5, 0.5, 0.532], ["N", 0.6667, 0.8333, 0.532], ["N", 0.5, 0.0, 0.532], ["N", 0.6667, 0.3333, 0.532], ["N", 0.8333, 0.6667, 0.532], ["N", 0.8333, 0.1667, 0.532], ["Ga", 0.0, 0.5, 0.49], ["Ga", 0.1667, 0.8333, 0.49], ["Ga", 0.0, 0.0, 0.49], ["Ga", 0.1667, 0.3333, 0.49], ["Ga", 0.3333, 0.6667, 0.49], ["Ga", 0.3333, 0.1667, 0.49], ["Ga", 0.5, 0.5, 0.49], ["Ga", 0.6667, 0.8333, 0.49], ["Ga", 0.5, 0.0, 0.49], ["Ga", 0.6667, 0.3333, 0.49], ["Ga", 0.8333, 0.6667, 0.49], ["Ga", 0.8333, 0.1667, 0.49], ["N", 0.1667, 0.6667, 0.4763], ["N", 0.3333, 1.0, 0.4763], ["N", 0.1667, 0.1667, 0.4763], ["N", 0.3333, 0.5, 0.4763], ["N", 0.5, 0.8333, 0.4763], ["N", 0.5, 0.3333, 0.4763], ["N", 0.6667, 0.6667, 0.4763], ["N", 0.8333, 1.0, 0.4763], ["N", 0.6667, 0.1667, 0.4763], ["N", 0.8333, 0.5, 0.4763], ["N", 0.0, 0.8333, 0.4763], ["N", 1.0, 0.3333, 0.4763], ["Ga", 0.1667, 0.6667, 0.4344], ["Ga", 0.3333, 1.0, 0.4344], ["Ga", 0.1667, 0.1667, 0.4344], ["Ga", 0.3333, 0.5, 0.4344], ["Ga", 0.5, 0.8333, 0.4344], ["Ga", 0.5, 0.3333, 0.4344], ["Ga", 0.6667, 0.6667, 0.4344], ["Ga", 0.8333, 1.0, 0.4344], ["Ga", 0.6667, 0.1667, 0.4344], ["Ga", 0.8333, 0.5, 0.4344], ["Ga", 0.0, 0.8333, 0.4344], ["Ga", 1.0, 0.3333, 0.4344], ["N", 0.0, 0.5, 0.4207], ["N", 0.1667, 0.8333, 0.4207], ["N", 0.0, 0.0, 0.4207], ["N", 0.1667, 0.3333, 0.4207], ["N", 0.3333, 0.6667, 0.4207], ["N", 0.3333, 0.1667, 0.4207], ["N", 0.5, 0.5, 0.4207], ["N", 0.6667, 0.8333, 0.4207], ["N", 0.5, 0.0, 0.4207], ["N", 0.6667, 0.3333, 0.4207], ["N", 0.8333, 0.6667, 0.4207], ["N", 0.8333, 0.1667, 0.4207], ["Ga", 0.0, 0.5, 0.3787], ["Ga", 0.1667, 0.8333, 0.3787], ["Ga", 0.0, 0.0, 0.3787], ["Ga", 0.1667, 0.3333, 0.3787], ["Ga", 0.3333, 0.6667, 0.3787], ["Ga", 0.3333, 0.1667, 0.3787], ["Ga", 0.5, 0.5, 0.3787], ["Ga", 0.6667, 0.8333, 0.3787], ["Ga", 0.5, 0.0, 0.3787], ["Ga", 0.6667, 0.3333, 0.3787], ["Ga", 0.8333, 0.6667, 0.3787], ["Ga", 0.8333, 0.1667, 0.3787], ["N", 0.1667, 0.6667, 0.365], ["N", 0.3333, 1.0, 0.365], ["N", 0.1667, 0.1667, 0.365], ["N", 0.3333, 0.5, 0.365], ["N", 0.5, 0.8333, 0.365], ["N", 0.5, 0.3333, 0.365], ["N", 0.6667, 0.6667, 0.365], ["N", 0.8333, 1.0, 0.365], ["N", 0.6667, 0.1667, 0.365], ["N", 0.8333, 0.5, 0.365], ["N", 0.0, 0.8333, 0.365], ["N", 1.0, 0.3333, 0.365], ["H", 0.3333, 1.0, 0.3431], ["H", 0.1667, 0.1667, 0.3431], ["H", 0.3333, 0.5, 0.3431], ["H", 0.5, 0.8333, 0.3431], ["H", 0.6667, 0.6667, 0.3431], ["H", 0.6667, 0.1667, 0.3431], ["H", 0.8333, 0.5, 0.3431], ["H", 0.0, 0.8333, 0.3431], ["H", 1.0, 0.3333, 0.3431], ["Ga", 0.998, 0.4981, 0.0004], ["Ga", 0.1611, 0.8323, 0.0011], ["Ga", 0.9935, 0.995, 0.9996], ["Ga", 0.1631, 0.3287, 0.001], ["Ga", 0.3276, 0.6657, 0.0017], ["Ga", 0.3324, 0.1689, 0.9972], ["Ga", 0.4949, 0.5016, 0.0], ["Ga", 0.6595, 0.8299, 0.9997], ["Ga", 0.495, 0.9984, 0.9997], ["Ga", 0.6649, 0.3308, 0.0011], ["Ga", 0.824, 0.6592, 0.9998], ["Ga", 0.8264, 0.1605, 0.9994], ["N", 0.1624, 0.6664, 0.0143], ["N", 0.3284, 0.0008, 0.0127], ["N", 0.163, 0.16, 0.013], ["N", 0.3286, 0.4987, 0.014], ["N", 0.4953, 0.8324, 0.0141], ["N", 0.498, 0.3354, 0.0132], ["N", 0.6613, 0.6652, 0.0139], ["N", 0.8282, 0.9952, 0.0135], ["N", 0.6628, 0.1639, 0.0143], ["N", 0.8317, 0.4972, 0.0139], ["N", 0.9931, 0.8293, 0.0137], ["N", 0.9942, 0.3293, 0.0139], ["Ga", 0.166, 0.6666, 0.056], ["Ga", 0.3331, 0.0009, 0.055], ["Ga", 0.1665, 0.1651, 0.0551], ["Ga", 0.3331, 0.4998, 0.0558], ["Ga", 0.5, 0.8339, 0.0557], ["Ga", 0.4995, 0.3336, 0.0552], ["Ga", 0.6661, 0.6667, 0.0555], ["Ga", 0.8328, 0.9995, 0.0554], ["Ga", 0.6666, 0.1663, 0.0556], ["Ga", 0.8334, 0.4998, 0.0556], ["Ga", 0.9988, 0.8329, 0.0555], ["Ga", 0.9988, 0.3326, 0.0555], ["N", 0.0, 0.5, 0.0694], ["N", 0.1667, 0.8333, 0.0694], ["N", 0.0, 0.0, 0.0694], ["N", 0.1667, 0.3333, 0.0694], ["N", 0.3333, 0.6667, 0.0694], ["N", 0.3333, 0.1667, 0.0694], ["N", 0.5, 0.5, 0.0694], ["N", 0.6667, 0.8333, 0.0694], ["N", 0.5, 0.0, 0.0694], ["N", 0.6667, 0.3333, 0.0694], ["N", 0.8333, 0.6667, 0.0694], ["N", 0.8333, 0.1667, 0.0694], ["Ga", 0.0, 0.5, 0.1113], ["Ga", 0.1667, 0.8333, 0.1113], ["Ga", 0.0, 0.0, 0.1113], ["Ga", 0.1667, 0.3333, 0.1113], ["Ga", 0.3333, 0.6667, 0.1113], ["Ga", 0.3333, 0.1667, 0.1113], ["Ga", 0.5, 0.5, 0.1113], ["Ga", 0.6667, 0.8333, 0.1113], ["Ga", 0.5, 0.0, 0.1113], ["Ga", 0.6667, 0.3333, 0.1113], ["Ga", 0.8333, 0.6667, 0.1113], ["Ga", 0.8333, 0.1667, 0.1113], ["N", 0.1667, 0.6667, 0.1251], ["N", 0.3333, 1.0, 0.1251], ["N", 0.1667, 0.1667, 0.1251], ["N", 0.3333, 0.5, 0.1251], ["N", 0.5, 0.8333, 0.1251], ["N", 0.5, 0.3333, 0.1251], ["N", 0.6667, 0.6667, 0.1251], ["N", 0.8333, 1.0, 0.1251], ["N", 0.6667, 0.1667, 0.1251], ["N", 0.8333, 0.5, 0.1251], ["N", 0.0, 0.8333, 0.1251], ["N", 1.0, 0.3333, 0.1251], ["Ga", 0.1667, 0.6667, 0.167], ["Ga", 0.3333, 1.0, 0.167], ["Ga", 0.1667, 0.1667, 0.167], ["Ga", 0.3333, 0.5, 0.167], ["Ga", 0.5, 0.8333, 0.167], ["Ga", 0.5, 0.3333, 0.167], ["Ga", 0.6667, 0.6667, 0.167], ["Ga", 0.8333, 1.0, 0.167], ["Ga", 0.6667, 0.1667, 0.167], ["Ga", 0.8333, 0.5, 0.167], ["Ga", 0.0, 0.8333, 0.167], ["Ga", 1.0, 0.3333, 0.167], ["N", 0.0, 0.5, 0.1807], ["N", 0.1667, 0.8333, 0.1807], ["N", 0.0, 0.0, 0.1807], ["N", 0.1667, 0.3333, 0.1807], ["N", 0.3333, 0.6667, 0.1807], ["N", 0.3333, 0.1667, 0.1807], ["N", 0.5, 0.5, 0.1807], ["N", 0.6667, 0.8333, 0.1807], ["N", 0.5, 0.0, 0.1807], ["N", 0.6667, 0.3333, 0.1807], ["N", 0.8333, 0.6667, 0.1807], ["N", 0.8333, 0.1667, 0.1807], ["Ga", 0.0, 0.5, 0.2227], ["Ga", 0.1667, 0.8333, 0.2227], ["Ga", 0.0, 0.0, 0.2227], ["Ga", 0.1667, 0.3333, 0.2227], ["Ga", 0.3333, 0.6667, 0.2227], ["Ga", 0.3333, 0.1667, 0.2227], ["Ga", 0.5, 0.5, 0.2227], ["Ga", 0.6667, 0.8333, 0.2227], ["Ga", 0.5, 0.0, 0.2227], ["Ga", 0.6667, 0.3333, 0.2227], ["Ga", 0.8333, 0.6667, 0.2227], ["Ga", 0.8333, 0.1667, 0.2227], ["N", 0.1667, 0.6667, 0.2364], ["N", 0.3333, 1.0, 0.2364], ["N", 0.1667, 0.1667, 0.2364], ["N", 0.3333, 0.5, 0.2364], ["N", 0.5, 0.8333, 0.2364], ["N", 0.5, 0.3333, 0.2364], ["N", 0.6667, 0.6667, 0.2364], ["N", 0.8333, 1.0, 0.2364], ["N", 0.6667, 0.1667, 0.2364], ["N", 0.8333, 0.5, 0.2364], ["N", 0.0, 0.8333, 0.2364], ["N", 1.0, 0.3333, 0.2364], ["H", 0.3333, 1.0, 0.2583], ["H", 0.1667, 0.1667, 0.2583], ["H", 0.3333, 0.5, 0.2583], ["H", 0.5, 0.8333, 0.2583], ["H", 0.6667, 0.6667, 0.2583], ["H", 0.6667, 0.1667, 0.2583], ["H", 0.8333, 0.5, 0.2583], ["H", 0.0, 0.8333, 0.2583], ["H", 1.0, 0.3333, 0.2583], ["O", 0.9944, 0.5065, 0.6396], ["O", 0.0607, 0.6645, 0.6925], ["O", 0.4124, 0.5133, 0.8515], ["O", 0.0037, 0.7837, 0.7365], ["O", 0.8123, 0.2616, 0.856], ["Ga", 0.0174, 0.8592, 0.656], ["O", 0.3866, 0.4425, 0.695], ["O", 0.8188, 0.2956, 0.6951], ["O", 0.133, 0.8066, 0.961], ["O", 0.5499, 0.8161, 0.8501], ["O", 0.0403, 0.3561, 0.7422], ["Ga", 0.9594, 0.8353, 0.8272], ["N", 0.3329, 0.6621, 0.647], ["O", 0.5007, 0.0166, 0.9611], ["Ga", 0.0037, 0.6726, 0.8875], ["O", 0.1898, 0.9783, 0.6958], ["Zr", 0.5245, 0.8388, 0.6729], ["Ga", 0.2759, 0.4962, 0.826], ["Zr", 0.0081, 0.3219, 0.9405], ["O", 0.9388, 0.777, 0.9076], ["Ga", 0.0187, 0.1683, 0.6575], ["O", 0.6221, 0.9578, 0.8001], ["O", 0.2359, 0.3215, 0.8069], ["O", 0.5665, 0.4916, 0.9025], ["O", 0.23, 0.2133, 0.729], ["O", 0.1112, 0.5089, 0.7872], ["O", 0.2962, 0.9439, 0.7519], ["O", 0.8736, 0.1952, 0.8015], ["Ga", 0.2911, 0.5917, 0.7698], ["Zr", 0.063, 0.0144, 0.7233], ["O", 0.8136, 0.5263, 0.8859], ["O", 0.1814, 0.3203, 0.6404], ["Zr", 0.2201, 0.9487, 0.789], ["Ga", 0.1775, 0.1787, 0.8354], ["O", 0.4916, 0.5171, 0.9592], ["O", 0.6618, 0.2497, 0.7895], ["Zr", 0.0668, 0.6143, 0.8186], ["O", 0.5867, 0.4975, 0.8129], ["O", 0.1667, 0.4696, 0.6838], ["Ga", 0.5723, 0.8289, 0.8891], ["O", 0.8636, 0.1718, 0.64], ["O", 0.5081, 0.5195, 0.6416], ["O", 0.5174, 0.0095, 0.6434], ["Zr", 0.8157, 0.9785, 0.9337], ["Zr", 0.6461, 0.1447, 0.9361], ["O", 0.7137, 0.8055, 0.9055], ["O", 0.5448, 0.1964, 0.6905], ["O", 0.3235, 0.672, 0.9614], ["O", 0.0155, 0.7742, 0.7929], ["Zr", 0.3654, 0.0505, 0.6704], ["Zr", 0.9842, 0.2748, 0.8766], ["Ga", 0.139, 0.5995, 0.663], ["Ga", 0.4754, 0.6675, 0.944], ["Ga", 0.7349, 0.3349, 0.8839], ["O", 0.0037, 0.7178, 0.8486], ["Zr", 0.683, 0.659, 0.6635], ["O", 0.1492, 0.3136, 0.9627], ["O", 0.7066, 0.624, 0.7586], ["O", 0.2561, 0.7982, 0.8102], ["Ga", 0.7458, 0.6588, 0.8965], ["O", 0.6369, 0.8201, 0.9598], ["N", 0.1459, 0.5194, 0.8493], ["Ga", 0.8786, 0.7823, 0.7677], ["O", 0.3633, 0.2113, 0.9586], ["O", 0.6607, 0.3258, 0.9612], ["O", 0.6956, 0.6575, 0.8574], ["Ga", 0.694, 0.3539, 0.7094], ["N", 0.8199, 0.1463, 0.9586], ["O", 0.1723, 0.8573, 0.6421], ["O", 0.0128, 0.0125, 0.6396], ["Ga", 0.4207, 0.1471, 0.8378], ["Ga", 0.3258, 0.4869, 0.6594], ["Ga", 0.1699, 0.674, 0.9438], ["O", 0.3696, 0.1578, 0.7994], ["O", 0.3406, 0.2341, 0.8568], ["Zr", 0.9036, 0.3485, 0.7701], ["O", 0.1386, 0.4072, 0.9042], ["Zr", 0.678, 0.4414, 0.7814], ["N", 0.1592, 0.6864, 0.9045], ["O", 0.8745, 0.9328, 0.7479], ["O", 0.0281, 0.5019, 0.9605], ["Zr", 0.5225, 0.3584, 0.9393], ["O", 0.6029, 0.293, 0.8475], ["N", 0.7041, 0.5302, 0.6994], ["O", 0.8161, 0.648, 0.9609], ["O", 0.6821, 0.3287, 0.6386], ["O", 0.3462, 0.1582, 0.6406], ["N", 0.0059, 0.1517, 0.698], ["Zr", 0.1777, 0.3612, 0.7157], ["O", 0.7936, 0.1338, 0.7488], ["Zr", 0.5379, 0.5326, 0.7251], ["O", 0.8744, 0.4898, 0.7994], ["Zr", 0.8039, 0.0124, 0.7809], ["O", 0.6454, 0.9962, 0.9091], ["Ga", 0.8994, 0.6657, 0.7061], ["O", 0.8476, 0.3051, 0.9099], ["O", 0.5074, 0.3619, 0.7521], ["Zr", 0.5322, 0.4371, 0.8598], ["Zr", 0.7069, 0.1949, 0.6598], ["O", 0.6825, 0.0165, 0.6883], ["O", 0.901, 0.8203, 0.6873], ["O", 0.0246, 0.1667, 0.8503], ["O", 0.653, 0.8149, 0.6425], ["Ga", 0.2326, 0.5852, 0.8872], ["Ga", 0.4402, 0.836, 0.8191], ["O", 0.8503, 0.7018, 0.6384], ["Zr", 0.3066, 0.2641, 0.7702], ["O", 0.5809, 0.7092, 0.6962], ["Ga", 0.97, 0.7972, 0.9468], ["O", 0.1325, 0.056, 0.7689], ["O", 0.1347, 0.997, 0.8286], ["O", 0.4771, 0.0175, 0.8355], ["O", 0.5741, 0.2473, 0.908], ["O", 0.9551, 0.1387, 0.9099], ["O", 0.9585, 0.9538, 0.9594], ["O", 0.7866, 0.4106, 0.745], ["N", 0.4111, 0.6572, 0.8024], ["O", 0.2734, 0.6754, 0.7384], ["Ga", 0.8364, 0.1425, 0.7107], ["O", 0.4197, 0.6755, 0.9059], ["Zr", 0.6842, 0.1598, 0.8226], ["Zr", 0.2204, 0.8017, 0.7212], ["Zr", 0.6116, 0.6965, 0.823], ["O", 0.3714, 0.8731, 0.6907], ["O", 0.3372, 0.4642, 0.7516], ["N", 0.8133, 0.8387, 0.8055]]}, "definitions": "The barrier for holes is the channel's valence edge less the insulator's, and that for electrons is the insulator's conduction edge less the channel's. By our own rule, the glass's valence edge passes over one filled level for every 20 anions, which in oxides usually puts it 0.2 to 0.7 eV under the highest, and with nitrogen can put it further. Its conduction edge passes over up to as many empty levels that are spread over fewer than ten atoms.", "run_times": ["r²SCAN and HSE06 on the channel's crystal (4 atoms): 11 s on 16 vCPUs (Intel Xeon).", "melt, quench and vibrations of the glass with PET-MAD, 6 runs (112 atoms): 2,279 to 2,436 s each on 4 vCPUs (AMD EPYC).", "r²SCAN relaxation of the glass in the DFT code, 6 runs (112 atoms): 218 to 1,374 s each on 16 vCPUs (AMD EPYC, Intel Xeon).", "levels of the glass in the DFT code, once with HSE06 and twice with dielectric-dependent PBE0, 6 runs (112 atoms): 276 to 1,089 s each on 16 vCPUs (AMD EPYC, Intel Xeon).", "melt and quench of the insulator on the channel with PET-MAD, 10 runs (294 atoms): 595 to 1,706 s each on 16 vCPUs (AMD EPYC, Intel Xeon).", "r²SCAN relaxation of the stack in the DFT code, 10 runs (384 atoms): 383 to 721 s each on 16 vCPUs (AMD EPYC, Intel Xeon)."]}